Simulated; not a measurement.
{"formula": "HgZn3Se4", "space_group": "Pmn2_1", "property": "point defect", "of": {"defect": "interstitial Se"}, "method": {"name": "r²SCAN+rVV10 supercell at one k-point, searched from several starting structures in PBEsol, corrected for its size, and set against HSE06's band edges", "program": "VASP 6.6.1, with our DFT code for the band edges and the permittivity, and pydefect 0.10.1 for the correction", "known_error": "This sort of defect wasn't checked systematically, but donors' levels deeper than 0.1 eV were 0.4 eV from measured ones on average, and anion vacancies' 0.6 eV; formation energies were 0.5 eV off for Schottky and Frenkel pairs, nearly all in halides, and a like calculation of neutral oxygen vacancies was 0.8 eV off."}, "notes": ["Charges from +2 to −2 were calculated, in a supercell of 48 atoms whose images lie 9.7 Å apart. There, at one mean-value k-point, away from Γ, VASP relaxed 17 defect structures with PBEsol, and then, with r²SCAN+rVV10, the best at each charge that the defect held. A relaxation stops, often at its first step in the second functional, once it is predicted to gain under 4 meV more in the first or 8 meV in the second, and that gain is counted. One that runs out of steps may have up to 50 meV left. The size correction (after Kumagai and Oba) uses a static permittivity of 10.9 to 11.7 by axis.", "Each charge's spin was chosen at a k-point that splits degenerate levels, and in PBEsol unless another came close there, so a higher one may be the true one. Only its likeliest places were calculated, so a lower one may have been missed. Only the nearest neighbours are listed, so longer bonds may be left out.", "The remaining notes are on the crystal's structure and ground state.", "Without spin–orbit coupling, a narrow gap in r²SCAN+rVV10 of a compound of Sb, Te, Hg or Tl can be too wide as well as too narrow."], "caution": "Some of these results are doubtful; see the notes after them.", "structure": {"cell": {"a": 8.127, "b": 7.031, "c": 6.69}, "sites": [["Hg", "2a", 0, 0.1651, 0], ["Zn", "2a", 0, 0.8261, 0.4948], ["Zn", "4b", 0.2495, 0.3357, 0.4927], ["Se", "2a", 0, 0.161, 0.3953], ["Se", "2a", 0, 0.8109, 0.86], ["Se", "4b", 0.2364, 0.6579, 0.3583]], "relaxed_in": "r²SCAN+rVV10", "starting_structure": "a calculated one from the Alexandria database"}, "values": {"host_band_gap_eV": 1.69, "stable_charges": [1, 0], "transition_levels": [{"charges": "+1/0", "above_valence_band_eV": 0.35, "below_conduction_band_eV": 1.34}], "formation_energy_with_fermi_level_at_valence_band_top_eV": {"+2": 1.44, "+1": 1.34, "0": 1.69, "-1": 4.34}, "formation_energy_with_fermi_level_in_mid_gap_eV": 1.69, "growth_for_these_energies": {"favours_the_defect": "most", "chemical_potentials_from_elements_at_0_K_eV": {"Se": 0.0}, "in_equilibrium_with": ["the phases into which the crystal would decompose, in its place", "elemental Se"]}, "opposite_growth": {"chemical_potentials_from_elements_at_0_K_eV": {"Se": -0.51}, "in_equilibrium_with": ["the phases into which the crystal would decompose, in its place", "elemental Hg", "solid HgSe from the Materials Project"], "adds_to_formation_energy_eV": 0.51}, "unpaired_electrons": {"+1": 1, "0": 0}, "capture_of_a_carrier": {"charge_before": 1, "captures": "electron", "zero_phonon_line_eV": 1.34, "relaxation_energy_eV": 0.4, "mean_phonon_energy_meV": null, "huang_rhys_factor": null, "classical_barrier_to_nonradiative_capture_eV": null, "emission_peak_if_radiative_eV": 0.94, "emission_width_at_300_K_eV": 0.34}}, "ground_state": {"method": "r²SCAN+rVV10", "program": "our DFT code", "energy_above_hull_meV_per_atom": 15, "magnetic_order": "none"}, "notes_on_the_results": {"notes": ["Aligned by the mean electrostatic potential, HSE06's valence-band top lies 0.30 eV below r²SCAN+rVV10's, and its conduction-band bottom 0.28 eV above r²SCAN+rVV10's, whose gap is 1.12 eV with the supercell's settings. These values leave out spin–orbit coupling, which narrows the ground state's gap by 0.10 eV. Unless it is said below, a deep level stays put while those edges move, so its depth changes by that edge's shift.", "At a charge of 0, it has 1 Se at 2.34 Å, 1 Zn at 2.42 Å and 1 Hg at 2.61 Å, and one Se atom has moved 1.1 Å away from it. At a charge of +1, with one unpaired electron and 62% of the atoms' spin on two Se, it has 1 Se at 2.33 Å and 1 Zn at 2.41 Å, and one Se atom has moved 1.1 Å away from it.", "These energies put the crystal 15 meV per atom above its competing phases of other formulas, which is within the functional's error, so it is taken as level with them, which narrows the chemical potentials' range or fixes them.", "At a charge of +1 the defect can capture an electron from the conduction-band bottom, which frees 1.34 eV. The atoms then rearrange, by 26.2 amu^½ Å in mass-weighted distance, and give 0.40 eV to phonons, so the emission peaks at 0.94 eV. Of that relaxation, 0.09 eV is the correction for the cell's size, mostly for the ions' polarisation beyond it. The motion and its forces are only those within the cell. An atom moves by 1.5 Å or more, so that distance is too long if a like site lies nearer. By the forces that set off that motion, the phonons' mean energy is 14 meV, and so the Huang–Rhys factor is 28. That makes the band 0.18 eV wide at half its height in the cold, and 0.34 eV at 300 K. The two states' parabolas cross 0.56 eV up, which is the classical barrier to capture without light. Any error in HSE06's gap passes into these energies. One pair of parabolas doesn't describe so long a move, so the phonons' energy, the Huang–Rhys factor and the barrier can't be trusted. In our tests in GaN, this method's emission peaks were 0.15 to 0.9 eV too low.", "With the Fermi level at the valence-band top, the formation energy is 6.15 eV at a charge of −2. By these runs that charge is never stable, and in a larger cell the defect may not keep it."]}, "run_times": {"this_property": ["Our DFT code, r²SCAN single point, 2 runs (16 atoms): 26 s (36 k-points) and 62 s (96 k-points) on 4 vCPUs (Intel Xeon).", "Our DFT code, r²SCAN single point with band energies (16 atoms, 36 k-points, bands at 72 k-points): 19 s on 16 vCPUs (AMD EPYC).", "Our DFT code, r²SCAN single point with band energies, 2 runs (16 atoms): 12 s (36 k-points, bands at 5 k-points) and 51 s (54 k-points, bands at 4 k-points) on 4 vCPUs.", "Our DFT code, HSE06 single point (16 atoms, 54 k-points): 4.9 min on 16 vCPUs (AMD EPYC).", "Our DFT code, r²SCAN DFPT Γ-point phonons, permittivity and Born charges with their ground state (16 atoms, 72 k-points, 150-point k-mesh for the density and further k-points of its own for the field's response): 16 min on 4 vCPUs (Intel Xeon 6975P-C).", "pydefect, finite-size charge corrections, 17 runs: 2 to 4 s each on 4 vCPUs (AMD EPYC), summing to 42 s.", "Its runs, timed or not, include those on the perfect crystal, and any on an element, but not those behind its hull of competing phases."]}}